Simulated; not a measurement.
{"title": "Diffusion of Bi through C49 TiSi₂, by Si vacancies", "series": ["Bi in silicides, on a non-metal's site", "Guests in C49 TiSi₂, on the Si site"], "method": "Plane-wave PAW DFT in our DFT code, in a neutral periodic cell of the ideal crystal, of fixed size, at 0 K, with no zero-point energy or spin–orbit coupling. The learned potential PET-OMat-S 1.0 proposed starting structures, and gives none of the values. r²SCAN relaxed them with quicker settings: a 2×2×2 k-mesh, a smearing of 0.2 eV, coarser grids, larger cores for a host's late metals, and plane waves that fade out around 390 eV. r²SCAN's energies are single points at those structures, on a 5×5×5 mesh (interpolated from a coarser one) with that cutoff at 390 eV and a search for lower electronic and magnetic states, and are extrapolated from a smearing of 0.1 eV to none. PBEsol, RPBE and optB86b-vdW gave single points on the coarse mesh, with spin only where r²SCAN has moments and with those structures stretched to each one's own lattice, and take r²SCAN's correction for the mesh.", "search": "The potential found 25 forms and tried 75 paths between them. r²SCAN then made 15 relaxations, screened the saddles that could matter by single points, and made 8 climbing-image elastic bands, from bent starts. No saddle's vibrations were calculated. The search allows one vacancy, within 4.8 Å of the guest, and at most one host atom on a wrong site, so it leaves out clusters of vacancies. This is diffusion through the perfect lattice, while in a real film grain boundaries are often much faster.", "definitions": "The migration barrier is the highest saddle of the lowest path found on which the guest can travel without end, over the defect's lowest form. The pair has to travel as a whole, so the vacancy must also get round the guest, or leave it and come back. A binding energy is positive where the two attract. The activation energies are the highest saddle over the lone guest on its site, with and without the cost of making the vacancy, and hold at low temperature while few guests are paired. But where a vacancy costs less than the binding energy, most guests on these sites are paired in equilibrium, so the one with equilibrium vacancies counts from the pair, and equals the migration barrier. Clusters aren't allowed for. A guest that prefers another sort of site has to pay that difference too. A removed host atom goes to a reservoir at either of two limits. Each is where the host meets that pure element (hexagonal close-packed Ti; diamond-cubic Si) or, if that comes first, where the other element's vacancies cost nothing. Each method has its own limits, which are named as in r²SCAN. These are outer bounds, which ignore antisites, the host's other compounds and any that the guest would form. A relaxation volume is by how much the defect would swell the crystal at a fixed shape (which the bulk modulus also assumes), and directions are on the conventional cell's three axes.", "known_errors": "Against measurements, the main method's activation energies with equilibrium vacancies, taken at a pure element's chemical potential or midway between the two and not at these records' narrower limits, were 51% off on average (2.25 eV, and at worst 101% too high, for Mo in MoSi₂) for 10 cases in TiC, ZrC, NbC, NiAl, MoSi₂, TiSi₂, CoSi₂ and TiN, and 9 were too high. That misses our mark for the values. The other functionals erred alike. The cell's size and the search's limits explain a part. The rest, which wasn't tested, is probably that real samples are off stoichiometry, and diffuse by clusters of defects or along boundaries. So diffusion in a real film may be many decades faster. The barrier wasn't checked apart from the other terms. In tests, a final mesh 1.6 times as dense moved 9 barriers by 0.01 eV on average (0.4% of their size, and 0.03 eV at most), and 21 vacancies' formation energies by 0.03 eV on average (1.4% of their size, and 0.13 eV at most). Cells of twice the size moved 14 barriers by 0.09 eV on average (3.0% of their size, and 0.39 eV at most), and 12 vacancies' formation energies by 0.07 eV on average (2.3% of their size, and 0.29 eV at most). VASP in our DFT code's place moved 7 barriers by 0.01 eV on average (0.3% of their size, and 0.02 eV at most), and 4 vacancies' formation energies by 0.01 eV on average (0.3% of their size, and 0.02 eV at most). The search can miss a lower path or form. Of 53 routes that a test searched again, twice as hard and with other potentials, 4 ended with a saddle or a resting form over 0.1 eV lower, and 2 with one that much higher, by up to 23% of the barrier. Binding energies are less sure in proportion. The denser mesh moved 7 of them by 0.03 eV on average (9% of their size, and 0.06 eV at most), and the larger cells moved 10 by 0.04 eV (10%, and 0.14 eV at most).", "host": {"name": "C49 TiSi₂", "structure": "ZrSi₂ type (C49)", "space_group": "Cmcm (63)", "r²SCAN lattice constants, Å": [3.527, 13.514, 3.565], "r²SCAN bulk modulus, GPa": 139, "supercell": "120 sites, at least 13.2 Å from their images", "formation energy, eV per atom": {"r²SCAN": -0.55, "PBEsol": -0.67, "RPBE": -0.52, "optB86b-vdW": -0.57}, "r²SCAN mean Bader charges, e": {"Ti": 1.25, "Si": -0.62}, "r²SCAN chemical potentials, in eV from the pure elements'": {"Ti-rich (where Si vacancies cost nothing)": {"Ti": -0.25, "Si": -0.71}, "Si-rich": {"Ti": -1.66, "Si": 0.0}}}, "values": {"migration barrier, eV": {"r²SCAN": 1.37, "PBEsol": 1.22, "RPBE": 1.19, "optB86b-vdW": 1.17}, "vacancy's formation energy, eV": {"against pure Si": {"r²SCAN": 0.71, "PBEsol": 1.14, "RPBE": 0.69, "optB86b-vdW": 0.88}, "Ti-rich (where Si vacancies cost nothing)": {"r²SCAN": 0.0, "PBEsol": 0.14, "RPBE": 0.0, "optB86b-vdW": 0.03}, "Si-rich": {"r²SCAN": 0.71, "PBEsol": 1.14, "RPBE": 0.69, "optB86b-vdW": 0.88}}, "activation energy with equilibrium vacancies, eV": {"Ti-rich (where Si vacancies cost nothing)": {"r²SCAN": 1.37, "PBEsol": 1.22, "RPBE": 1.19, "optB86b-vdW": 1.17}, "Si-rich": {"r²SCAN": 1.37, "PBEsol": 1.32, "RPBE": 1.19, "optB86b-vdW": 1.17}}, "binding energy of the lowest pair, eV": {"r²SCAN": 1.01, "PBEsol": 1.05, "RPBE": 0.93, "optB86b-vdW": 1.0}, "activation energy at a fixed concentration of vacancies, eV": {"r²SCAN": 0.36, "PBEsol": 0.18, "RPBE": 0.26, "optB86b-vdW": 0.18}, "the path's highest hop that moves the guest": {"in which": "the guest moves 1.74 Å", "its top over the lowest pair, eV": {"r²SCAN": 0.58, "PBEsol": 0.45, "RPBE": 0.39, "optB86b-vdW": 0.4}}, "directions": "That barrier is for travel within the (0 1 0) plane or any equivalent. A vacancy that goes further than 4.8 Å from the guest wasn't tried, and might open more directions at that barrier.", "migration barrier in all three dimensions (an upper bound), eV": {"r²SCAN": 2.97, "PBEsol": 2.86, "RPBE": 2.7, "optB86b-vdW": 2.76}, "agreement": "r²SCAN, PBEsol, RPBE and optB86b-vdW put the migration barrier from 1.17 to 1.37 eV, a spread of 15% of r²SCAN's value."}, "rates": {"about": "Each is log₁₀ of a rate in s⁻¹, as ν exp(−E/kT) with that functional's energy. ν is 6.1 THz, the frequency in a sine-shaped well of the limiting hop's r²SCAN height, length and mass. That leaves out the entropy and the number of equivalent hops, which can add two or more decades, and an error of 0.1 eV is 0.75 decades at 400 °C.", "one pair's passages over the highest saddle": {"100 °C": {"r²SCAN": -5.7, "PBEsol": -3.7, "RPBE": -3.3, "optB86b-vdW": -3.1}, "400 °C": {"r²SCAN": 2.5, "PBEsol": 3.7, "RPBE": 3.9, "optB86b-vdW": 4.0}, "800 °C": {"r²SCAN": 6.3, "PBEsol": 7.1, "RPBE": 7.2, "optB86b-vdW": 7.3}}}, "the lowest form, in r²SCAN": {"form": "The guest is on a site of Si, 0.4 Å from its centre. Empty site: Si (2.0 Å from the guest).", "guest's nearest atoms' distances, Å": {"Si": [2.63, 3.15, 3.28, 3.39, 3.39], "Ti": [2.65, 2.65, 2.73, 2.73, 2.89, 2.9]}, "guest's Bader charge, e": -0.73, "guest's Bader volume, Å³": 25.2, "guest's moment, μB": 0.0, "relaxation volume, Å³": 10.2, "atoms around the guest (x y z from it, Å)": "Si 0.00 1.51 2.15; Ti -1.89 -0.97 -1.59; Ti 1.89 -0.96 -1.59; Ti -1.86 1.97 0.37; Ti 1.86 1.97 0.37; Ti -1.79 -0.89 2.09; Ti 1.80 -0.89 2.09; Si 0.00 -0.07 -3.15; Si 0.00 -2.90 -1.53; Si -1.77 -2.88 0.27; Si 1.78 -2.87 0.27"}, "the highest saddle, in r²SCAN": {"on a hop in which": "an atom of Si moves 2.3 Å", "that atom's nearest atoms' distances, Å": {"Si": [2.41, 2.64, 2.76], "Ti": [2.5, 2.54, 2.88], "Bi": [2.82]}, "guest's nearest atoms' distances, Å": {"Si": [2.68, 2.71, 2.75, 2.82, 3.11, 3.14, 3.25, 3.25, 3.38], "Ti": [2.72, 2.74, 2.79, 2.8]}, "guest's Bader charge, e": -0.33, "guest's Bader volume, Å³": 21.5, "guest's moment, μB": 0.0, "relaxation volume, Å³": 11.1, "atoms around the guest (x y z from it, Å)": "Si 1.80 0.01 -1.99; Si -1.89 -0.02 1.94; Ti 1.73 2.10 -0.12; Ti -0.12 -2.12 1.72; Si -1.94 0.01 -1.94; Ti -0.09 -2.03 -1.92; Ti -1.90 2.05 -0.08; Si 1.32 -0.17 2.48; Si -0.07 2.57 1.75; Si 1.68 -2.65 -0.07; Si -0.09 2.65 -1.87; Si -1.88 -2.65 -0.09; Si 3.38 0.02 -0.03"}, "path": {"about": "Energies here are r²SCAN's with the quicker settings, over form A, which is the lowest with the final ones. These hops can be repeated without end, and each round advances the guest by 1.76 Å along [1 0 0] on average.", "forms": {"A": {"energy, eV": 0.0, "form": "The guest is on a site of Si, 0.4 Å from its centre. Empty site: Si (2.0 Å from the guest)."}, "B": {"energy, eV": 0.18, "form": "The guest is on a site of Si, 0.38 Å from its centre. Empty site: Si (2.1 Å from the guest)."}, "C": {"energy, eV": 1.2, "form": "The guest is on a site of Si, 0.02 Å from its centre. Empty site: Si (3.5 Å from the guest)."}}, "hops": [{"from": "B", "to": "C", "in which": "an atom of Si moves 2.3 Å", "top, eV": 1.35}, {"from": "C", "to": "B", "in which": "an atom of Si moves 2.3 Å", "top, eV": 1.35}, {"from": "B", "to": "B", "in which": "the guest moves 1.74 Å", "top, eV": 0.55}]}, "run_times": ["r²SCAN relaxation of the perfect supercell, in our DFT code (120 atoms): 64 s on 16 vCPUs (AMD EPYC).", "r²SCAN single points at the full cutoff, on the fine mesh with a search for lower electronic states, and on the coarse mesh, in our DFT code, 10 runs (119 to 120 atoms): 25 to 36 s each on one H100.", "single points in PBEsol, RPBE, optB86b-vdW, in our DFT code, 4 runs (119 to 120 atoms): 9 to 37 s each on one H100.", "relaxations of a reference crystal or molecule in each functional, in our DFT code, 8 runs (2 to 8 atoms): 5 to 69 s each on 8 vCPUs (AMD EPYC, Intel Xeon 6975P-C).", "a search for forms and paths with the learned potential PET-OMat-S 1.0, which only proposes structures (119 atoms): 363 s on 8 vCPUs (AMD EPYC).", "a stretch of the search for the lowest path, which is many r²SCAN relaxations and elastic bands, in our DFT code (119 atoms): 153 s on one H100.", "a search for single sites' forms with the learned potential PET-OMat-S 1.0, which only proposes structures, 2 runs (119 to 120 atoms): 92 to 196 s each on 4 vCPUs (AMD EPYC, Intel Xeon).", "r²SCAN relaxations of one site, in our DFT code, 2 runs (119 to 120 atoms): 165 to 323 s each on 8 vCPUs (AMD EPYC, AMD EPYC 9755)."]}